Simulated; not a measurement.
{"formula": "Sr2MnNbO6", "space_group": "C2/m", "property": "phonon spectrum", "method": {"name": "harmonic phonons by finite displacements in r²SCAN+U", "program": "Our DFT code for the forces and phonopy 4.13 for the interpolation, with our own scripts for the force constants and sums", "known_error": "In our tests of r²SCAN, 11 of 136 crystals with a measured structure had an imaginary mode, and in 7 crystals whose lowest mode was at 20i to 73i cm⁻¹, VASP's lay within 9 cm⁻¹ of it."}, "notes": ["The force constants are from frozen waves at 6 distinct wavevectors, on a superlattice that is at least 11 Å across.", "The LO–TO splitting is from Born charges and ε∞ found by perturbation theory in our DFT code with PBEsol+U, on the crystal as relaxed in PBEsol+U, with a U of 3.9 eV on Mn, so the longitudinal modes and the highest frequency are less sure than the rest.", "The zone's boundary is listed only where a wave doubles the cell.", "The dispersion's lines are in the reciprocal axes of the conventional cell, and run from Γ up to the wave that doubles the primitive cell. A point with * is interpolated, which is least sure for the lowest branches, and can make a real mode imaginary. At ζ = 0 the longitudinal modes have their shift for that direction.", "A negative frequency is an imaginary one.", "Wavevectors q are in the reciprocal axes of the conventional cell. After ≡ comes the shortest equivalent one.", "The remaining notes are on the crystal's structure and ground state.", "In our tests on oxides, the gap in r²SCAN with a U missed measured ones by 0.5 eV on average, and was about as often too wide as too narrow.", "r²SCAN+U can choose the wrong magnetic order, or give one to a crystal that really has none."], "caution": "Some of these results are doubtful; see the notes after them.", "structure": {"cell": {"a": 7.74, "b": 7.836, "c": 5.644, "beta": 132.85}, "sites": [["Sr", "4g", 0, 0.2473, 0], ["Mn", "2c", 0, 0, 0.5], ["Nb", "2d", 0, 0.5, 0.5], ["O", "4h", 0, 0.2463, 0.5], ["O", "4i", 0.2093, 0, 0.4276], ["O", "4i", 0.3013, 0, 0.0305]], "relaxed_in": "r²SCAN+U (U = 1.7 eV on Mn)", "starting_structure": "a calculated one from the Materials Project"}, "values": {"has_imaginary_modes": true, "most_imaginary_frequency_cm-1": -46, "most_imaginary_at": "Γ", "highest_frequency_cm-1": 825, "optical_frequencies_at_gamma_cm-1": [-46, -32, 130, 130, 136, 144, 149, 162, 168, 210, 221, 242, 261, 283, 303, 330, 379, 384, 409, 410, 436, 507, 551, 560, 574, 580, 824], "frequencies_at_zone_boundary_cm-1": {"q = (0, 0, 1/2)": [-31, 88, 103, 105, 109, 131, 135, 147, 155, 176, 200, 242, 253, 255, 261, 284, 313, 322, 346, 347, 385, 403, 428, 459, 513, 561, 569, 583, 704, 812], "q = (1, 0, 1/2)": [4, 87, 91, 103, 107, 136, 141, 160, 169, 173, 201, 247, 252, 257, 279, 288, 300, 310, 332, 346, 381, 432, 444, 475, 542, 542, 560, 566, 754, 785], "q = (1/2, 1/2, 0)": [73, 88, 100, 104, 114, 118, 152, 156, 165, 182, 201, 212, 229, 253, 269, 291, 308, 312, 348, 382, 385, 394, 435, 450, 454, 518, 588, 611, 769, 815], "q = (1, 0, 0) ≡ (0, 1, 0)": [75, 90, 94, 99, 102, 118, 151, 162, 176, 192, 199, 221, 239, 241, 278, 302, 302, 306, 337, 355, 369, 426, 443, 486, 545, 554, 555, 564, 761, 779], "q = (1/2, 1/2, 1/2)": [78, 83, 92, 102, 108, 121, 147, 163, 174, 182, 198, 205, 233, 241, 269, 293, 295, 307, 343, 359, 382, 398, 436, 457, 458, 539, 585, 608, 768, 816]}, "dispersion_cm-1": {"(ζ, 0, 0)": {"ζ = 0": [-46, -32, 0, 0, 0, 130, 136, 144, 149, 150, 162, 168, 221, 242, 250, 262, 303, 327, 379, 382, 409, 410, 420, 436, 507, 556, 560, 580, 725, 824], "ζ = 1/2*": [83, 85, 93, 103, 107, 128, 159, 169, 172, 178, 189, 197, 233, 244, 283, 298, 314, 319, 354, 372, 380, 396, 436, 462, 477, 540, 567, 594, 757, 814], "ζ = 1": [75, 90, 94, 99, 102, 118, 151, 162, 176, 192, 199, 221, 239, 241, 278, 302, 302, 306, 337, 355, 369, 426, 443, 486, 545, 554, 555, 564, 761, 779]}, "(0, ζ, 0)": {"ζ = 0": [-46, -32, 0, 0, 0, 129, 130, 136, 144, 149, 168, 170, 210, 221, 261, 276, 283, 330, 372, 384, 409, 410, 428, 436, 507, 551, 560, 574, 750, 824], "ζ = 1/2*": [67, 72, 101, 106, 114, 128, 134, 138, 145, 163, 167, 212, 214, 235, 272, 277, 294, 307, 335, 370, 398, 428, 434, 452, 514, 546, 559, 569, 760, 816], "ζ = 1": [75, 90, 94, 99, 102, 118, 151, 162, 176, 192, 199, 221, 239, 241, 278, 302, 302, 306, 337, 355, 369, 426, 443, 486, 545, 554, 555, 564, 761, 779]}, "(0, 0, ζ)": {"ζ = 0": [-46, -32, 0, 0, 0, 130, 134, 144, 149, 161, 162, 168, 214, 242, 259, 273, 296, 303, 370, 379, 409, 410, 433, 436, 507, 560, 574, 580, 702, 824], "ζ = 1/8*": [-46, 38, 43, 53, 63, 127, 133, 142, 145, 160, 161, 181, 224, 252, 261, 267, 293, 303, 366, 374, 409, 409, 433, 440, 508, 561, 573, 579, 704, 823], "ζ = 1/4*": [-44, 68, 73, 103, 116, 120, 127, 142, 156, 158, 167, 204, 239, 246, 271, 275, 293, 304, 359, 364, 402, 409, 431, 448, 510, 567, 568, 575, 707, 819], "ζ = 1/2": [-31, 88, 103, 105, 109, 131, 135, 147, 155, 176, 200, 242, 253, 255, 261, 284, 313, 322, 346, 347, 385, 403, 428, 459, 513, 561, 569, 583, 704, 812]}}, "density_of_states": {"bin_width_cm-1": 50, "percent_of_modes": [1, 10, 13, 12, 10, 9, 8, 9, 6, 6, 3, 7, 1, 0, 1, 3, 3], "percent_imaginary": 0.2}, "mean_frequency_cm-1": null, "zero_point_energy_meV_per_atom": null, "vibrational_entropy_J_per_K_mol_atoms": null, "isochoric_heat_capacity_J_per_K_mol_atoms": null}, "ground_state": {"method": "r²SCAN+U", "program": "our DFT code", "energy_above_hull_meV_per_atom": 0, "magnetic_order": "antiferromagnetic"}, "notes_on_the_results": {"notes": ["There are imaginary modes at 2 of the 6 wavevectors that were calculated. The lowest calculated mode is 46i cm⁻¹ at Γ. It has 90% of its kinetic energy on O. O moves furthest. So the crystal would distort at 0 K, unless zero-point motion prevents it. Heat can make such a structure stable, which harmonic phonons can't show.", "The optical frequencies at Γ are without the shift of the longitudinal modes, which takes none above the highest.", "The sums over the modes don't count as values, since they need every mode to be real. With every imaginary mode, which is 0.2% of all, taken as a real one of the same size, the sums over the zone give a mean frequency of 314 cm⁻¹, a zero-point energy of 58.5 meV per atom, and at 298 K an entropy of 22.6 and a heat capacity of 20.1 J/(K·mol of atoms). The lowest gap in the spectrum runs from 611 to 702 cm⁻¹.", "The forces are those of its calculated antiferromagnetic order at 0 K."]}, "run_times": {"this_property": ["Our DFT code, r²SCAN+U single point, 90 runs (spin-polarised): from 55 s (20 atoms, 240 k-points) to 3.5 min (40 atoms, 120 k-points) on 16 vCPUs, summing to 2.6 h.", "Our DFT code, PBEsol+U single point, 4 runs (20 atoms, spin-polarised): from 9 s (24 k-points, light settings) to 14 s (32 k-points) on 4 vCPUs (AMD EPYC), summing to 45 s.", "Our DFT code, PBEsol+U single point, 2 runs (20 atoms, spin-polarised): 12 s (150 k-points) and 16 s (192 k-points) on 16 vCPUs (AMD EPYC).", "Our DFT code, PBEsol+U search for the lowest filling of the orbitals, 2 runs (20 atoms, 16 k-points, spin-polarised, light settings): 7 to 12 s each on 4 vCPUs (AMD EPYC).", "Our DFT code, PBEsol+U relaxation (20 atoms, 72 k-points, spin-polarised, 8 steps): 18 s on 16 vCPUs (AMD EPYC).", "Our DFT code, PBEsol+U single point with band energies, 3 runs (20 atoms, 150 k-points, spin-polarised): from 14 s (bands at 10 k-points) to 35 s (bands at 162 k-points) on 16 vCPUs (AMD EPYC), summing to 64 s.", "Our DFT code, PBEsol+U DFPT permittivity and Born charges with their ground state (20 atoms, 96 k-points, further k-points of its own for the field's response, spin-polarised): 94 s on 16 vCPUs (AMD EPYC).", "phonopy, phonon spectrum and thermal properties from given force constants (10 atoms): 4 s on 4 vCPUs (AMD EPYC).", "phonopy, phonon density of states from given force constants (10 atoms): 2 s on 4 vCPUs (AMD EPYC).", "phonopy, phonon dispersion from given force constants (10 atoms): 1 s on 4 vCPUs (AMD EPYC).", "Together these used 42 vCPU-hours."]}}